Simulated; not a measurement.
{"formula": "YCdCr2O8", "space_group": "I-4m2", "property": "Bader charges", "method": {"name": "r²SCAN+U (U = 1 eV on Cr), with Bader's analysis of the density", "program": "our DFT code", "known_error": "In our tests on over 100 crystals, our DFT code's and VASP's mean charges of an element differed by 0.01 e in the median, and by about 0.3 e at most, in perchlorates, where our DFT code's match a calculation with all the electrons."}, "notes": ["Sites are numbered by element in the order of the structure's list, and are given only where an element's atoms differ by 0.05 e or more.", "A Bader charge is not an oxidation state: in a salt it's usually smaller, and in an alloy it also counts how the atoms share the space.", "Our own script averages the atoms' charges, and gives any maximum of the density on a bond between two like atoms of a non-metal or metalloid to those atoms.", "Electrons between the atoms, as in an electride, count as an atom's unless the density has a maximum there.", "The remaining notes are on the crystal's structure and ground state.", "r²SCAN+U can choose the wrong magnetic order, or give one to a crystal that really has none."], "caution": "The crystal's structure or ground state is in some doubt; see the notes after the results.", "structure": {"cell": {"a": 7.112, "c": 6.234}, "sites": [["Y", "2a", 0, 0, 0], ["Cd", "2c", 0, 0.5, 0.25], ["Cr", "2b", 0, 0, 0.5], ["Cr", "2d", 0, 0.5, 0.75], ["O", "8i", 0.1803, 0, 0.6654], ["O", "8i", 0.3114, 0, 0.0855]], "relaxed_in": "r²SCAN+U (U = 1 eV on Cr)", "starting_structure": "a calculated one from the Alexandria database"}, "values": {"mean_charges_e": {"Y": 2.31, "Cd": 1.46, "Cr": 2.16, "O": -1.01}, "charges_of_unlike_sites_e": {"O1": -0.96, "O2": -1.07}, "mean_basin_volumes_Å3": {"Y": 12.0, "Cd": 13.5, "Cr": 7.2, "O": 14.7}}, "ground_state": {"method": "r²SCAN+U", "program": "our DFT code", "energy_above_hull_meV_per_atom": 26, "magnetic_order": "ferromagnetic", "kind_of_order_is_decided_in_this_method": false}, "notes_on_the_results": {"notes": ["The remaining notes are on the crystal's structure and ground state.", "The magnetic order is undecided, since the lowest states are too close to rank with confidence.", "The gap depends on the order: in r²SCAN+U and on the same k-points, another state, with opposed spins and no net moment, has a gap of 0.26 eV.", "The Cr ions lie on a symmetry axis and, by a rough count from the net moment, may have their d level partly filled, and no run started from a Jahn–Teller distortion that alternates from ion to ion. So r²SCAN+U could have missed a gap that needs such a distortion, or an order of the orbitals or charges.", "The crystal comes out as a metal with its U, which suits insulators: a U favours moments, and an order of charges or orbitals that would open a gap can be missed."]}, "run_times": {"this_property": ["Our DFT code, r²SCAN+U single point with Bader charges (12 atoms, 576 k-points, spin-polarised): 32 s on 16 vCPUs (Intel Xeon)."]}}